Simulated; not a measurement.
{"formula": "Li5NiMn2O8", "space_group": "C2/m", "property": "effective masses", "method": {"name": "r²SCAN+U without spin–orbit coupling or phonons, as the bare bands' conductivity masses, averaged over each edge's carriers at 300 K", "program": "The DFT code and BoltzTraP2 26.3.1", "known_error": "We have no test on magnets, whose masses depend strongly on the functional and the U."}, "notes": ["A carrier's mass is the harmonic mean over directions.", "The distance to the next band is the least at one k-point, among the states within 0.1 eV of the edge.", "A density-of-states mass is that of one band with both spins which would hold as many carriers.", "The moments are held in their order, which a real crystal may have lost at 300 K. Another order, even of nearly the same energy, can halve or double a heavy mass.", "The calculated cell is nearly 2 copies of a smaller one. That folds the bands, so the next band can be the same one, brought from another wavevector.", "These masses can depend strongly on the U, and with the same U two codes differed by a quarter in one of our tests. Real carriers in such a crystal may hop as small polarons, which are left out.", "The remaining notes are on the crystal's structure and ground state.", "In our tests on oxides, the gap in r²SCAN with a U missed measured ones by 0.5 eV on average, and was about as often too wide as too narrow.", "r²SCAN+U can choose the wrong magnetic order, or give one to a crystal that really has none."], "caution": "Some of these results are doubtful; see the notes after them.", "structure": {"cell": {"a": 9.967, "b": 5.638, "c": 5.701, "beta": 124.48}, "sites": [["Li", "2a", 0, 0, 0], ["Li", "2b", 0, 0.5, 0], ["Li", "2c", 0, 0, 0.5], ["Li", "4e", 0.25, 0.25, 0], ["Ni", "2d", 0, 0.5, 0.5], ["Mn", "4f", 0.25, 0.25, 0.5], ["O", "4i", 0.2421, 0, 0.2636], ["O", "4i", 0.2501, 0, 0.7266], ["O", "8j", 0.0191, 0.2631, 0.2838]], "relaxed_in": "r²SCAN+U (U = 2.4 eV on Ni and 1.7 eV on Mn)", "starting_structure": "a calculated one from the Materials Project"}, "values": {"electron_mass_mₑ": 2.7, "electron_masses_by_direction_mₑ": {"along b": 2.0, "at 9° from c": 2.1, "at 9° from the normal to the bc plane": 8.7}, "electron_density_of_states_mass_mₑ": 2.7, "effective_density_of_conduction_states_at_300_K_per_cm3": 1.1e+20, "distance_to_the_next_conduction_band_of_its_spin_eV": 0.56, "distance_to_the_conduction_bottom_of_the_other_spin_eV": 1.01, "hole_mass_mₑ": 1.6, "hole_masses_by_direction_mₑ": {"at 13° from c": 1.3, "along b": 1.3, "at 13° from the normal to the bc plane": 2.9}, "hole_density_of_states_mass_mₑ": 1.1, "effective_density_of_valence_states_at_300_K_per_cm3": 2.9e+19, "distance_to_the_next_valence_band_of_its_spin_eV": 0.03, "distance_to_the_valence_top_of_the_other_spin_eV": 0.15}, "ground_state": {"method": "r²SCAN+U", "program": "dft", "energy_above_hull_meV_per_atom": 34, "magnetic_order": "ferromagnetic", "kind_of_order_is_decided_in_this_method": false}, "notes_on_the_results": {"notes": ["The gap of these bands, 1.14 eV, is well under HSE06's, 2.70, but HSE06 can overstate the gaps of such compounds, so either may be the nearer.", "The remaining notes are on the crystal's structure and ground state.", "The magnetic order is undecided, since the lowest states are too close to rank with confidence.", "The gap depends on the order: in r²SCAN+U and on the same k-points, another state, with opposed spins and no net moment, has a gap that is 0.32 eV wider."]}, "run_times": {"this_property": ["r²SCAN+U single point with band energies, 6 runs (16 atoms, 320 k-points, spin-polarised): from 10 s (bands at 1 k-point) to 59 s (bands at 290 k-points) on 16 vCPUs (Intel Xeon), summing to 3.3 min.", "BoltzTraP2, band interpolation and Boltzmann transport (16 atoms, 5 bands, 622 irreducible k-points): 9 s on 4 vCPUs (Intel Xeon).", "Together these used 54 vCPU-minutes."]}}